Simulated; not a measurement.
{"material": "amorphous Nd₂O₃ on 4H-SiC", "family": "amorphous insulators on GaN and silicon carbide", "design": {"channel": "4H-SiC", "host": "Nd", "guest": null, "share": 0.5, "nitrogen": 0}, "what": "one cell of amorphous Nd₂O₃", "formula": "Nd38O57", "method": "Quenched from the melt with the learned potential PET-MAD, which also gave the vibrations, and relaxed with its cell in r²SCAN (our DFT code). The gap with vibrations is from one snapshot, so its difference from the gap at rest is noisy. A gap is at Γ. It passes over one filled level for every 20 anions, and up to as many empty ones that are spread over fewer than ten atoms. The optical permittivity is from r²SCAN in VASP.", "check_against_measurements": {"summary": "Barriers for holes were compared with 18 photoemission values from three groups, mostly of simple oxides on GaN. A change of insulator within one group's values was 0.63 eV off, against 1.03 eV for predicting no change, but among the metal oxides alone it was hardly better than predicting no change. Barriers for electrons failed the same check (1.6 eV off, no better than no change), and oxynitrides, the interface's own dipole and the other properties are unchecked.", "properties": {"barrier for holes": {"bar": "missed, with an error in a change of 0.63 eV, where 0.5 was allowed and predicting no change gives 1.03", "least_change_taken_as_resolved": "0.65 eV"}}, "failed": {"barrier for electrons": "an error in a change of 1.63 eV, against a bar of 0.50 and 1.60 for predicting no change"}}, "known_limit": "Against 12 measured cases on GaN and SiC, ten of this method's conduction edges were within about 0.8 eV, as often high as low. MgO's was about 3 eV too low, and that of an oxide of Al and Ti 1.5 eV too high. So a change in the barrier for electrons between insulators was no better than predicting none. Where our DFT code holds a lanthanide's 4f shell in the core, it uses pslibrary's PAW files with an added f projector. That projector was set by agreement with VASP, so a repeat in VASP isn't wholly independent.", "caveats": ["The learned potential treated Nd as La. DFT has Nd with its 4f shell in the core, so the edges leave out any 4f levels.", "By our own rule, a cell is partly crystallised if its cations' strongest Bragg peak is over half a perfect crystal's. Glassy ones have 0.15 to 0.4 of it, and some lie between.", "The hybrid's gaps of these glasses can miss those of real films by about 2 eV either way. Silica's is 9.9 eV against a measured 8.9 (Afanas'ev and Stesmans, 2000), and MgO's barriers on GaN are 2.3 eV for holes and 0.1 for electrons, against a measured 1.2 and 2.8 (Supardan and colleagues, 2019)."], "quench_ps": 13.8, "partly_crystallised": false, "density_g_cm3": 6.177, "optical_permittivity_zz": 3.965, "gap_ev": {"r2scan": 3.37, "hse06": 4.308, "dielectric_dependent_pbe0": 5.058, "dielectric_dependent_pbe0_with_vibrations": 4.768}, "cations": {"Nd": {"anions_around": 6.053, "median_bond_angstrom": 2.396}}, "largest_force_left_ev_angstrom": 0.022, "structure_from_learned_potential": {"lattice_angstrom": [[12.202, 0.0, 0.0], [0.0, 12.202, 0.0], [0.0, 0.0, 12.202]], "sites_fractional": [["Nd", 0.9828, 0.7092, 0.2818], ["Nd", 0.148, 0.3441, 0.5175], ["O", 0.0979, 0.5785, 0.4117], ["Nd", 0.7689, 0.6149, 0.0657], ["O", 0.6232, 0.7747, 0.3213], ["O", 0.1571, 0.8048, 0.9962], ["O", 0.3645, 0.8628, 0.8111], ["Nd", 0.7106, 0.8858, 0.1696], ["O", 0.062, 0.2562, 0.1583], ["Nd", 0.9849, 0.4018, 0.2637], ["O", 0.3035, 0.2055, 0.1171], ["O", 0.263, 0.4485, 0.0936], ["Nd", 0.9111, 0.3652, 0.8485], ["O", 0.5724, 0.1604, 0.9483], ["O", 0.9623, 0.3706, 0.4565], ["O", 0.8255, 0.2844, 0.2341], ["O", 0.1316, 0.6482, 0.833], ["O", 0.3507, 0.5992, 0.9042], ["O", 0.1604, 0.7838, 0.2971], ["Nd", 0.4745, 0.9093, 0.3787], ["Nd", 0.7365, 0.8312, 0.8128], ["O", 0.7078, 0.179, 0.5017], ["Nd", 0.5107, 0.6445, 0.24], ["O", 0.838, 0.4833, 0.7076], ["Nd", 0.4394, 0.0316, 0.8684], ["O", 0.5908, 0.9647, 0.793], ["Nd", 0.2303, 0.8931, 0.1549], ["O", 0.8119, 0.7264, 0.6725], ["O", 0.5983, 0.8678, 0.5457], ["Nd", 0.6563, 0.5356, 0.7643], ["Nd", 0.702, 0.4352, 0.2998], ["Nd", 0.2359, 0.5075, 0.7538], ["Nd", 0.9691, 0.8656, 0.9978], ["Nd", 0.6704, 0.3226, 0.0272], ["O", 0.4769, 0.0611, 0.4774], ["O", 0.6131, 0.4982, 0.1279], ["O", 0.3595, 0.6392, 0.3891], ["Nd", 0.4565, 0.3057, 0.744], ["O", 0.4066, 0.9418, 0.0408], ["O", 0.5832, 0.0083, 0.2483], ["O", 0.0537, 0.7104, 0.6258], ["Nd", 0.7108, 0.7111, 0.4898], ["Nd", 0.4482, 0.5158, 0.5214], ["Nd", 0.7487, 0.1006, 0.8528], ["O", 0.8967, 0.7523, 0.4491], ["O", 0.796, 0.9793, 0.6971], ["O", 0.8181, 0.0291, 0.2413], ["Nd", 0.9487, 0.8751, 0.6103], ["O", 0.8377, 0.2284, 0.9745], ["O", 0.0768, 0.4422, 0.924], ["O", 0.1443, 0.9225, 0.6132], ["O", 0.3197, 0.6478, 0.6356], ["O", 0.5904, 0.2526, 0.1901], ["Nd", 0.9525, 0.6364, 0.7822], ["Nd", 0.1764, 0.8207, 0.7792], ["Nd", 0.1705, 0.6097, 0.0141], ["O", 0.538, 0.4974, 0.358], ["O", 0.7831, 0.4677, 0.9386], ["O", 0.0723, 0.0016, 0.1197], ["O", 0.9883, 0.8519, 0.8033], ["O", 0.5826, 0.7103, 0.8278], ["Nd", 0.6149, 0.046, 0.6053], ["Nd", 0.2377, 0.543, 0.2746], ["Nd", 0.2096, 0.7384, 0.4932], ["Nd", 0.4669, 0.7771, 0.6674], ["Nd", 0.7722, 0.3375, 0.5782], ["O", 0.8064, 0.9714, 0.9851], ["O", 0.6091, 0.7404, 0.0816], ["O", 0.3573, 0.6652, 0.1256], ["O", 0.193, 0.1664, 0.4682], ["O", 0.7986, 0.2475, 0.7426], ["O", 0.3288, 0.0191, 0.2692], ["O", 0.8714, 0.7782, 0.1437], ["O", 0.766, 0.5164, 0.4677], ["Nd", 0.4632, 0.1107, 0.1387], ["Nd", 0.9526, 0.5567, 0.5326], ["Nd", 0.4287, 0.4699, 0.0065], ["Nd", 0.1842, 0.3062, 0.0068], ["O", 0.3274, 0.3889, 0.6185], ["O", 0.5585, 0.409, 0.8804], ["O", 0.8522, 0.7126, 0.922], ["O", 0.843, 0.5435, 0.2319], ["O", 0.0741, 0.4577, 0.6626], ["O", 0.5884, 0.3974, 0.6403], ["Nd", 0.4488, 0.7596, 0.9694], ["Nd", 0.6978, 0.1497, 0.3162], ["O", 0.5724, 0.6298, 0.6051], ["Nd", 0.9201, 0.1303, 0.1237], ["O", 0.3232, 0.3582, 0.874], ["Nd", 0.2965, 0.0454, 0.5646], ["Nd", 0.2014, 0.1731, 0.2743], ["O", 0.4196, 0.1208, 0.7014], ["O", 0.3545, 0.8644, 0.524], ["O", 0.1849, 0.3644, 0.332], ["O", 0.0732, 0.5701, 0.1772]]}, "structure_after_r2scan": {"lattice_angstrom": [[11.784, -0.397, -0.158], [-0.397, 12.128, 0.268], [-0.158, 0.268, 12.046]], "sites_fractional": [["Nd", 0.9785, 0.7055, 0.2832], ["Nd", 0.1502, 0.3292, 0.5248], ["O", 0.0997, 0.5915, 0.4119], ["Nd", 0.7555, 0.6202, 0.0646], ["O", 0.6261, 0.785, 0.3216], ["O", 0.1618, 0.8, 0.9914], ["O", 0.3702, 0.8492, 0.8091], ["Nd", 0.7192, 0.8885, 0.1723], ["O", 0.0865, 0.2458, 0.1906], ["Nd", 0.979, 0.4018, 0.2433], ["O", 0.3477, 0.248, 0.1065], ["O", 0.2437, 0.4421, 0.1183], ["Nd", 0.9139, 0.367, 0.8236], ["O", 0.5889, 0.1499, 0.952], ["O", 0.9884, 0.3754, 0.4276], ["O", 0.8299, 0.2848, 0.1919], ["O", 0.1147, 0.6333, 0.8383], ["O", 0.346, 0.5812, 0.9237], ["O", 0.1527, 0.8019, 0.2952], ["Nd", 0.4835, 0.9168, 0.3865], ["Nd", 0.7364, 0.8348, 0.8014], ["O", 0.7124, 0.2013, 0.4765], ["Nd", 0.5081, 0.6548, 0.2437], ["O", 0.8204, 0.489, 0.6996], ["Nd", 0.4455, 0.0185, 0.8619], ["O", 0.6008, 0.9813, 0.7724], ["Nd", 0.2308, 0.9052, 0.147], ["O", 0.7957, 0.7277, 0.6698], ["O", 0.6106, 0.8661, 0.5386], ["Nd", 0.6399, 0.5361, 0.7752], ["Nd", 0.6805, 0.4306, 0.2935], ["Nd", 0.2187, 0.496, 0.7694], ["Nd", 0.9739, 0.8614, 0.9883], ["Nd", 0.6949, 0.3174, 0.0227], ["O", 0.4839, 0.0642, 0.4938], ["O", 0.5902, 0.5081, 0.1351], ["O", 0.3651, 0.6591, 0.3917], ["Nd", 0.4295, 0.3003, 0.7606], ["O", 0.4056, 0.944, 0.0385], ["O", 0.5961, 0.015, 0.2459], ["O", 0.0448, 0.6948, 0.6289], ["Nd", 0.7012, 0.6918, 0.4851], ["Nd", 0.4228, 0.5153, 0.5226], ["Nd", 0.7536, 0.0997, 0.8563], ["O", 0.8915, 0.7446, 0.4469], ["O", 0.8172, 0.9802, 0.6861], ["O", 0.8417, 0.0297, 0.2447], ["Nd", 0.9466, 0.8632, 0.6], ["O", 0.8584, 0.2284, 0.963], ["O", 0.0784, 0.4245, 0.9254], ["O", 0.1445, 0.9072, 0.6035], ["O", 0.3058, 0.6455, 0.6414], ["O", 0.5992, 0.2631, 0.1902], ["Nd", 0.929, 0.6382, 0.787], ["Nd", 0.1745, 0.8028, 0.7756], ["Nd", 0.171, 0.6012, 0.0193], ["O", 0.5535, 0.525, 0.3784], ["O", 0.791, 0.4777, 0.9315], ["O", 0.0833, 0.0097, 0.0758], ["O", 0.9869, 0.8427, 0.7965], ["O", 0.5769, 0.7097, 0.83], ["Nd", 0.6553, 0.0434, 0.5909], ["Nd", 0.235, 0.5584, 0.283], ["Nd", 0.2015, 0.7449, 0.4938], ["Nd", 0.4658, 0.7719, 0.662], ["Nd", 0.7241, 0.3515, 0.583], ["O", 0.8195, 0.9758, 0.9912], ["O", 0.6068, 0.7472, 0.0827], ["O", 0.3422, 0.6762, 0.1373], ["O", 0.2007, 0.1652, 0.465], ["O", 0.7835, 0.2423, 0.7307], ["O", 0.3365, 0.0416, 0.259], ["O", 0.8694, 0.7762, 0.1406], ["O", 0.7727, 0.502, 0.4631], ["Nd", 0.4738, 0.1106, 0.1303], ["Nd", 0.9577, 0.5366, 0.5323], ["Nd", 0.422, 0.4357, 0.0318], ["Nd", 0.1754, 0.2942, 0.017], ["O", 0.3083, 0.3907, 0.6383], ["O", 0.5524, 0.3986, 0.8956], ["O", 0.8359, 0.7202, 0.9191], ["O", 0.8305, 0.5343, 0.2239], ["O", 0.0522, 0.4206, 0.6723], ["O", 0.5581, 0.3993, 0.6482], ["Nd", 0.4403, 0.7481, 0.9704], ["Nd", 0.7229, 0.1549, 0.3003], ["O", 0.5608, 0.624, 0.6103], ["Nd", 0.9404, 0.1221, 0.1151], ["O", 0.3044, 0.3523, 0.8827], ["Nd", 0.2992, 0.0406, 0.5663], ["Nd", 0.2567, 0.2196, 0.287], ["O", 0.3575, 0.1217, 0.7313], ["O", 0.3571, 0.8657, 0.5242], ["O", 0.2689, 0.3931, 0.3817], ["O", 0.0637, 0.5758, 0.1768]]}, "run_times": ["r²SCAN and HSE06 on the channel's crystal in our DFT code (8 atoms): 8 s on 16 vCPUs (Intel Xeon).", "melt, quench and vibrations of the glass with PET-MAD, 6 runs (95 atoms): 1,860 to 2,078 s each on 4 vCPUs (AMD EPYC).", "r²SCAN relaxation of the glass in our DFT code, 6 runs (95 atoms): 143 to 691 s each on 16 vCPUs (AMD EPYC, Intel Xeon).", "levels of the glass in our DFT code, once with HSE06 and twice with dielectric-dependent PBE0, 6 runs (95 atoms): 255 to 420 s each on 16 vCPUs (AMD EPYC, Intel Xeon).", "melt and quench of the insulator on the channel with PET-MAD, 10 runs (265 atoms): 585 to 1,486 s each on 16 vCPUs (AMD EPYC).", "r²SCAN relaxation of the stack in our DFT code, 10 runs (361 atoms): 249 to 399 s each on 16 vCPUs (AMD EPYC, Intel Xeon)."]}